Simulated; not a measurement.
{"formula": "Y4Ni3Sn", "space_group": "Pmm2", "property": "Mössbauer parameters", "of": {"nucleus": "119Sn"}, "method": {"name": "r²SCAN", "program": "dft", "known_error": "In our tests its isomer shifts missed 27 measured ones by 0.12 mm/s on average, and its splittings were typically a quarter off, and too large for tin(II)."}, "notes": ["The parameters are for atoms at rest. Velocities are for the γ ray of 23.87 keV. The splitting has the sign of eQVzz, for the excited level's tabulated quadrupole moment Q of −132 mb (Stone, IAEA, INDC(NDS)-0833, 2021).", "The isomer shift is against CaSnO₃ or SnO₂, from the density at the nucleus by a straight line that is fitted to the measured shifts of 27 sites. How well it ranks similar crystals hasn't been tested.", "Spin–orbit coupling is left out, which can move the gradients at and beside Sn. In our tests it moved some heavy elements' by next to nothing, and Bi's in Bi₂Se₃ by over half."], "values": {"sites": {"Sn": {"isomer_shift_mm_per_s": 1.79, "quadrupole_splitting_mm_per_s": -0.16, "Vzz_1e21_V_per_m2": 1.82, "asymmetry": 0.44, "Vzz_axis": "along c"}}}, "structure": {"cell": {"a": 4.014, "b": 4.243, "c": 10.372}, "sites": [["Y", "1a", 0, 0, 0], ["Y", "1b", 0, 0.5, 0.311], ["Y", "1c", 0.5, 0, 0.5136], ["Y", "1d", 0.5, 0.5, 0.7766], ["Ni", "1a", 0, 0, 0.711], ["Ni", "1b", 0, 0.5, 0.5891], ["Ni", "1c", 0.5, 0, 0.2392], ["Sn", "1d", 0.5, 0.5, 0.0826]], "relaxed_in": "r²SCAN", "starting_structure": "a guess, made by putting other elements into a known structure and scaling its cell"}, "ground_state": {"method": "r²SCAN", "program": "dft", "energy_above_hull_meV_per_atom": 96, "magnetic_order": "none"}, "notes_on_the_results": {"notes": ["By Löwdin's projections, Sn's valence shell holds 1.34 s and 3.35 p electrons, of which the p orbital along the axis of Vzz holds 1.14 electrons, and the two across it 1.11 each on average. These counts move charge from anions to cations, so they compare only between sites with like neighbours, and to about 0.03 electron. In our tests an imbalance of under 0.2 electron followed the gradient poorly. In a few test crystals an s electron was worth about +3.6 mm/s of shift, and a p electron −0.4."]}, "run_times": {"this_property": ["r²SCAN single point with electric field gradients, 2 runs (8 atoms): 29 s (1,080 k-points) and 45 s (2,340 k-points) on 16 vCPUs (AMD EPYC).", "r²SCAN single point (8 atoms, 480 k-points): 75 s on 4 vCPUs (Intel Xeon).", "Together these used 25 vCPU-minutes."]}}